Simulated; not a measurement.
{"formula": "MnFe5", "space_group": "Cm", "property": "orbital make-up of the electronic states", "method": {"name": "r²SCAN, with Löwdin's projections of the states", "program": "our DFT code", "known_error": "In our tests on 61 crystals, our DFT code and VASP agreed within 0.05 eV on a centre and 1 point on a share nine times in ten, but another choice of orbitals often changes a share by 10 to 60% of itself, and typically moves a centre by 0.1 eV, or by 0.3 for an early metal's d and 0.7 for a metal's p."}, "notes": ["Our DFT code projects the states on free atoms' orbitals, made orthogonal by Löwdin's method, and our own script averages over energy, so counts and shares are approximate.", "A shell's centre is the mean energy of the middle 80% of its filled states, over all its element's atoms, and its marks are the means around their 10% and 90% points. Its count includes its share of the bonds, so a formally empty shell has one too.", "Energies are from the Fermi level, and states are counted down to −12 eV. A shell may have gaps between its marks, so its centre is a mean and needn't be a level. Weight in a distant band can pull a mark far out, and the centre too.", "Densities of states are of both spins, and are converged to about 5%, except beside narrow peaks and in dips. Those at the Fermi level are averaged over about 0.1 eV, so beside a steep edge they take in its tail.", "The rest of the states lies in shells that aren't named, such as most elements' outer s, or in no orbital, as between the atoms. Most metals' empty p shells aren't projected on, so their neighbours' counts and shares take in part of that weight.", "The remaining notes are on the crystal's structure and ground state.", "r²SCAN puts the magnetic metals Cr, Fe and Co too low in energy beside many of their compounds, so one that has been made can seem unstable, most of all where that element is among its competing phases.", "r²SCAN can give a metal moments that are too large, or that the real one lacks, and can choose the wrong order."], "values": {"filled_shells": {"Mn 3d": {"electrons_per_atom": 5.8, "centre_eV": -2.38, "lower_mark_eV": -4.6, "upper_mark_eV": -1.0}, "Fe 3d": {"electrons_per_atom": 6.7, "centre_eV": -2.7, "lower_mark_eV": -4.7, "upper_mark_eV": -0.9}}, "states_at_the_fermi_level_per_eV_per_atom": 0.67, "mean_states_per_eV_per_atom_in_ranges_from_the_fermi_level": {"−1.5 to 0 eV": 1.09, "−0.3 to 0 eV": 0.69, "0 to 0.3 eV": 0.69, "0 to 1.5 eV": 0.84}, "shares_at_the_fermi_level_percent": {"Fe 3d": 74, "Mn 3d": 9, "the rest": 17}, "states_at_the_fermi_level_per_eV_per_atom_of_its_element": {"Mn 3d": 0.36, "Fe 3d": 0.6}}, "structure": {"cell": {"a": 9.824, "b": 2.463, "c": 6.408, "beta": 103.04}, "sites": [["Mn", "2a", 0, 0, 0], ["Fe", "2a", 0.071, 0, 0.6425], ["Fe", "2a", 0.3292, 0, 0.6586], ["Fe", "2a", 0.4052, 0, 0.3135], ["Fe", "2a", 0.6633, 0, 0.329], ["Fe", "2a", 0.739, 0, 0.9777]], "relaxed_in": "r²SCAN", "starting_structure": "a calculated one from the Alexandria database"}, "ground_state": {"method": "r²SCAN", "program": "our DFT code", "energy_above_hull_meV_per_atom": 149, "magnetic_order": "ferromagnetic"}, "notes_on_the_results": {"notes": ["Within 1.5 eV of the Fermi level the density of states, per eV and atom and averaged over about 0.1 eV, is highest (2.00) at the lower end of that range. Within 1.5 eV of the Fermi level it is lowest (0.67) at the Fermi level."]}, "run_times": {"this_property": ["Our DFT code, r²SCAN single point with density of states (6 atoms, 1,350 k-points, 8,019-point k-mesh for the density of states, spin-polarised): 2.1 min on 16 vCPUs (AMD EPYC)."]}}